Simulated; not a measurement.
{"formula": "CaPt2Zn4", "space_group": "P4_2/mnm", "property": "orbital make-up of the electronic states", "method": {"name": "r²SCAN, with Löwdin's projections of the states", "program": "our DFT code", "known_error": "In our tests on 61 crystals, our DFT code and VASP agreed within 0.05 eV on a centre and 1 point on a share nine times in ten, but another choice of orbitals often changes a share by 10 to 60% of itself, and typically moves a centre by 0.1 eV, or by 0.3 for an early metal's d and 0.7 for a metal's p."}, "notes": ["Our DFT code projects the states on free atoms' orbitals, made orthogonal by Löwdin's method, and our own script averages over energy, so counts and shares are approximate.", "A shell's centre is the mean energy of the middle 80% of its filled states, over all its element's atoms, and its marks are the means around their 10% and 90% points. Its count includes its share of the bonds, so a formally empty shell has one too.", "In our tests against measurement (in arXiv:1505.05245 and arXiv:2007.11150), r²SCAN put the d states of Zn and Cd 1.6 to 3.2 eV too high.", "Energies are from the Fermi level, and states are counted down to −12 eV, or −17 for Zn 3d. A shell may have gaps between its marks, so its centre is a mean and needn't be a level. Weight in a distant band can pull a mark far out, and the centre too.", "Densities of states are of both spins, and are converged to about 5%, except beside narrow peaks and in dips. Those at the Fermi level are averaged over about 0.1 eV, so beside a steep edge they take in its tail.", "The empty d shell of Ca is projected on for the shares, and not for the counts.", "The d shell of Ca is wide enough to take in part of the neighbours' states, so its weight at the Fermi level can be too high.", "These states are calculated without spin–orbit coupling, which would split Pt 5d."], "caution": "Some of these results are doubtful; see the notes after them.", "structure": {"cell": {"a": 7.527, "c": 4.184}, "sites": [["Ca", "2a", 0, 0, 0], ["Pt", "4f", 0.2785, 0.2785, 0], ["Zn", "8i", 0.1466, 0.5955, 0]], "relaxed_in": "r²SCAN", "starting_structure": "a calculated one from the Alexandria database"}, "values": {"filled_shells": {"Pt 5d": {"electrons_per_atom": 9.5, "centre_eV": -3.27, "lower_mark_eV": -5.3, "upper_mark_eV": -2.3}, "Zn 3d": {"electrons_per_atom": 10.0, "centre_eV": -7.44, "lower_mark_eV": -8.0, "upper_mark_eV": -6.8}}, "states_at_the_fermi_level_per_eV_per_atom": 0.29, "mean_states_per_eV_per_atom_in_ranges_from_the_fermi_level": {"−1.5 to 0 eV": 0.31, "−0.3 to 0 eV": 0.3, "0 to 0.3 eV": 0.28, "0 to 1.5 eV": 0.3}, "shares_at_the_fermi_level_percent": {"Pt 5d": 15, "Ca 3d": 11, "Zn 3d": 2, "the rest": 72}, "states_at_the_fermi_level_per_eV_per_atom_of_its_element": {"Ca 3d": 0.22, "Pt 5d": 0.15, "Zn 3d": 0.008}}, "ground_state": {"method": "r²SCAN", "program": "our DFT code", "energy_above_hull_meV_per_atom": 0, "magnetic_order": "none"}, "notes_on_the_results": {"notes": ["Within 1.5 eV of the Fermi level the density of states, per eV and atom and averaged over about 0.1 eV, is highest (0.37) at +1.25 eV. Within 1.5 eV of the Fermi level it is lowest (0.25) at the upper end of that range.", "The rest of the states lies in shells that aren't named, such as most elements' outer s, or in no orbital, as between the atoms. At the Fermi level it is so large that the named shells are a poor description. Most metals' empty p shells aren't projected on, so their neighbours' counts and shares take in part of that weight."]}, "run_times": {"this_property": ["Our DFT code, r²SCAN single point with density of states, 2 runs (14 atoms, 225 k-points, 1,296-point k-mesh for the density of states): 16 to 27 s each on 16 vCPUs.", "Of these, the runs added for the analysis of the shells (methods run: r²SCAN) used 7.2 vCPU-minutes.", "Of these, the runs added for the analysis of the Fermi level (methods run: r²SCAN) used 4.3 vCPU-minutes.", "A calculation may also rest on runs that weren't added for it."]}}